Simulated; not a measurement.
{"property": "how strain changes a hop's barrier", "host": "C54 TiSi2", "formula": "TiSi2", "defect": "Ge on a site of Si paired with a vacancy of Si", "symbol": "Ge_Si–v_Si", "method": "Plane-wave PAW DFT, in a supercell of 96 sites with 4×4×4 k-points, Methfessel–Paxton smearing of 0.2 eV and the defect's own symmetry, at 0 K and without vibrations, dispersion or spin–orbit coupling. The starts are the lowest form and the highest saddle of the lowest path for long-range travel that a search with elastic bands had found in r²SCAN, without strain and with an older build. That path keeps the vacancy within 4.7 Å of the guest. PBEsol relaxed the atoms to 0.005 eV/Å without strain, and to 0.01 at each strain of the series. The saddle, to twice those forces, came from a minimum-mode search on 2×2×2 k-points that tested its curvature and order once but not its ends, and was mostly followed by relaxations across that mode and our own Newton steps along it. r²SCAN and RPBE each moved the atoms again, without strain. Each method has its own lattice and elastic constants, and its cutoff's middle is 390 eV in PBEsol, 450 eV in r²SCAN and 390 eV in RPBE. Each relaxed cell was searched for lower electronic states of that symmetry. A strained one starts from the unstrained structure and magnetic order, so another form may come lower under strain. Dipoles come from the stress less the perfect supercell's, averaged over the defect's own symmetry.", "known_error": "This kind missed its check against measurements. The main methods missed five measured migration volumes, all small and four of them in metals, by 93% of their mean size on average, and one in its sign. PBEsol came within 15% on average of ten activation volumes of diffusion in Cu, Ag, Au and Al, but those are mostly the vacancy's formation. Five interstitials' anisotropies at rest in bcc metals came within 4% on average, though four were measured only as one range. No compound or saddle's anisotropy was checked. The k-mesh suits the barrier and the migration volume, in which its error mostly cancels, but is coarse for each state's own relaxation volume and dipole. ", "definitions": "Strain and stress are positive in tension. The conventional cell's a lies along x and its b in the plane of x and y, and tensors are listed as xx, yy, zz, yz, xz and xy. The elastic dipole is minus the formation energy's slope in the strain, with the atoms' chemical potentials fixed. The relaxation volume is that energy's slope in the pressure, where 1 Å³ is 6.24 meV/GPa. It's the crystal's change of volume at a fixed number of sites. An atom's listed neighbours are only its nearest, and may leave out bonds that are over about a tenth longer. So these volumes and the series leave out the new site that a vacancy's atom may take elsewhere, which its formation volume and enthalpy would include. The barrier is the saddle's energy over the lowest form's, which needn't lie beside it, and leaves out the defect's formation. The migration dipole is the saddle's less the mean over the lowest form's orientations, and a positive migration volume means that pressure raises the barrier. Under biaxial strain the crystal is a film on the named plane with a free face, and under uniaxial stress a bar along the named direction with free sides, both by linear elasticity.", "notes": ["In this host the slopes under biaxial strain or uniaxial stress may depend on the k-mesh. In three of eight repeats on a finer k-mesh in non-cubic metals, a single defect's slope under biaxial strain or uniaxial stress moved by 12 to 17%, while its volume held.", "Another saddle on the path lay within 0.15 eV of this one, and could become the highest under strain.", "Another form lay within 0.15 eV of the lowest, and could fall below it under strain.", "Another path's top lay within 0.15 eV of this saddle, and could come lower under strain.", "Without strain, one such path runs only along one line, or any equivalent one, and the search found none as low that spreads further."], "host_crystal": {"space_group": "Fddd", "a_b_c_Å": {"PBEsol": [4.761, 8.179, 8.499], "r²SCAN": [4.779, 8.228, 8.52], "RPBE": [4.836, 8.321, 8.611]}, "volume_per_atom_Å3": {"PBEsol": 13.79, "r²SCAN": 13.96, "RPBE": 14.44}, "bulk_modulus_GPa": {"PBEsol": 151, "r²SCAN": 147, "RPBE": 133}, "elastic_constants_in_PBEsol_GPa": {"C11": 336, "C12": 31, "C13": 87, "C22": 338, "C23": 27, "C33": 428, "C44": 76, "C55": 111, "C66": 124}}, "lowest_form": {"structure_in_PBEsol": {"point_group_within_0.04_Å": "1", "in_words": "One Ge has 5 Ti at 2.55 to 2.79 Å and 4 Si at 2.58 to 2.83 Å, and lies on a site of Si, which in the perfect crystal has 10 neighbours at a mean 2.65 Å. A site of Si, which in the perfect crystal has 10 neighbours at a mean 2.65 Å, is empty, with 1 Ge at 2.45 Å, 2 Ti at 2.51 to 2.53 Å, 4 Si at 2.52 to 2.70 Å and 3 Ti at 2.74 to 2.76 Å from its middle.", "nearest_atoms_Å": ["Ge 0.57 -0.30 1.04", "Si -1.76 -0.30 -3.17", "Ti 0.59 1.00 -3.15", "Ti -1.76 1.01 1.08", "Ti 1.83 -1.03 -1.05", "Si 1.81 0.31 3.22", "Ti -0.58 -1.03 3.23", "Si -0.58 -2.29 -1.04", "Si 0.60 2.38 1.08", "Si -2.90 1.69 -1.05", "Si 1.75 1.69 -1.02", "Ti -2.97 -1.02 -1.04", "Si -1.77 -1.72 1.07", "Ti -0.58 3.07 -1.03", "Ti 3.01 1.03 1.09", "Ti 0.62 -3.08 1.08", "Si 3.01 -1.74 1.08"]}, "Bader_charges_and_volumes_in_PBEsol": "Ge -0.59 e and 18.1 Å³; the perfect host's Si -0.54 e and 15.6 Å³; the perfect host's Ti +1.08 e and 10.2 Å³", "elastic_dipole_eV": {"PBEsol": [2.2, -0.1, 1.5, 0.2, 1.3, 0.0], "r²SCAN": [2.9, 0.8, 2.2, 0.2, 1.3, 0.1], "RPBE": [2.9, 0.6, 1.9, 0.3, 1.0, 0.0]}, "relaxation_volume_Å3": {"PBEsol": 1.2, "r²SCAN": 2.1, "RPBE": 2.1}}, "saddle": {"structure_in_PBEsol": {"point_group_within_0.04_Å": "1", "in_words": "One Ge has 5 Ti at 2.52 to 2.81 Å and 3 Si at 2.53 to 2.75 Å, and lies on a site of Si, which in the perfect crystal has 10 neighbours at a mean 2.65 Å. One Si lies between the sites, with 2 Ti at 2.44 Å and 4 Si at 2.62 to 2.66 Å. A site of Si, which in the perfect crystal has 10 neighbours at a mean 2.65 Å, is empty, with 1 Ti at 2.49 Å, 3 Si at 2.52 to 2.73 Å, 4 Ti at 2.66 to 2.83 Å and 1 Ge at 2.68 Å from its middle. A site of Si, which in the perfect crystal has 10 neighbours at a mean 2.65 Å, is empty, with 1 Ti at 2.49 Å, 4 Si at 2.52 to 2.72 Å and 4 Ti at 2.65 to 2.82 Å from its middle.", "nearest_atoms_Å": ["Ge -2.18 1.26 0.79", "Si 0.72 -0.40 -0.25", "Ti 2.60 -1.48 0.86", "Ti -1.13 0.66 -1.43", "Ti 0.15 -1.39 -3.42", "Ti 1.31 0.57 2.88", "Si 2.51 -0.10 -3.47", "Si -1.05 -0.72 2.92", "Si -1.01 1.93 2.92", "Ti -3.45 0.62 2.92", "Si -3.48 1.98 -1.36", "Si 0.16 -2.72 0.83", "Si 1.30 1.90 -1.38", "Si 2.50 1.27 0.77", "Si -1.04 -2.08 -1.32", "Ti 0.15 2.65 0.77", "Ti 3.71 0.60 -1.34", "Ti -2.26 -1.45 0.80", "Si -2.24 4.01 0.79", "Si 3.67 -2.11 -1.32"]}, "Bader_charges_and_volumes_in_PBEsol": "Ge -0.64 e and 17.4 Å³; Si -0.40 e and 18.5 Å³", "elastic_dipole_eV": {"PBEsol": [5.4, -1.6, 4.6, -3.4, 0.6, -0.8], "r²SCAN": [6.2, -0.8, 6.0, -3.6, 0.5, -1.0], "RPBE": [5.7, -0.6, 5.1, -3.1, 0.6, -0.6]}, "relaxation_volume_Å3": {"PBEsol": 2.5, "r²SCAN": 3.6, "RPBE": 3.6}}, "hop": {"largest_moves_between_its_ends": "Si by (-1.2, 0.6, 2.2) Å", "barrier_eV": {"PBEsol": 0.77, "r²SCAN": 0.79, "RPBE": 0.72}, "migration_dipole_eV": {"PBEsol": [3.2, -1.5, 3.0, -3.4, 0.6, -0.8], "r²SCAN": [3.3, -1.7, 3.7, -3.6, 0.5, -1.0], "RPBE": [2.8, -1.3, 3.2, -3.1, 0.6, -0.6]}, "migration_volume_Å3": {"PBEsol": 1.3, "r²SCAN": 1.5, "RPBE": 1.5}, "slopes_of_the_barrier": {"meV_per_%_of_biaxial_strain": {"(0 0 1)": {"PBEsol": -8, "r²SCAN": -7, "RPBE": -7}}, "meV_per_%_of_strain_under_uniaxial_stress": {"[1 0 0]": {"PBEsol": -27, "r²SCAN": -27, "RPBE": -22}}}, "classical_rates_with_an_assumed_prefactor_of_1e13_per_s": {"at_400_°C": {"log10_of_hops_per_s": {"PBEsol": 7.2, "r²SCAN": 7.1, "RPBE": 7.6}, "factor_at_1_GPa_of_pressure": {"PBEsol": 0.87, "r²SCAN": 0.85, "RPBE": 0.85}, "range_of_the_methods_in_decades": 0.5}}}, "agreement_of_the_methods": "Each of the defect's volumes and slopes has 3 methods. Of the 5 that aren't close to zero, they agree on every sign, and their range is a median 19% of the largest size.", "series_in_PBEsol": {"hydrostatic_pressure": {"volume_change_%": [-1.5, 0.0, 1.5], "pressure_GPa": [2.35, 0.0, -2.19], "lowest_form": {"mean_distance_from_Ge_to_its_5_nearest_Ti_Å": [2.661, 2.676, 2.691], "mean_distance_from_an_empty_site_of_Si_to_its_neighbours_Å": [2.611, 2.627, 2.642]}, "saddle": {"mean_distance_from_Ge_to_its_5_nearest_Ti_Å": [2.649, 2.664, 2.679], "mean_distance_from_an_empty_site_of_Si_to_its_neighbours_less_any_that_has_left_its_site_Å": [2.654, 2.668, 2.683]}, "barrier_eV": [0.793, 0.774, 0.755]}, "biaxial_strain_on_(0 0 1)": {"strain_%": [-2.0, -1.0, 0.0, 1.0, 2.0], "stress_GPa": [-7.89, -3.73, 0.0, 3.33, 6.28], "volume_change_per_unit_strain": 1.73, "lowest_form": {"mean_distance_from_Ge_to_its_5_nearest_Ti_Å": [2.637, 2.656, 2.676, 2.695, 2.714], "mean_distance_from_an_empty_site_of_Si_to_its_neighbours_Å": [2.59, 2.608, 2.627, 2.646, 2.665]}, "saddle": {"mean_distance_from_Ge_to_its_5_nearest_Ti_Å": [2.626, 2.645, 2.664, 2.683, 2.702], "mean_distance_from_an_empty_site_of_Si_to_its_neighbours_less_any_that_has_left_its_site_Å": [2.63, 2.648, 2.668, 2.688, 2.708]}, "barrier_eV": [0.791, 0.782, 0.774, 0.766, 0.757]}, "uniaxial_stress_along_[1 0 0]": {"strain_%": [-1.0, 0.0, 1.0], "stress_GPa": [-3.27, 0.0, 3.06], "volume_change_per_unit_strain": 0.73, "lowest_form": {"mean_distance_from_Ge_to_its_5_nearest_Ti_Å": [2.665, 2.676, 2.686], "mean_distance_from_an_empty_site_of_Si_to_its_neighbours_Å": [2.618, 2.627, 2.635]}, "saddle": {"mean_distance_from_Ge_to_its_5_nearest_Ti_Å": [2.655, 2.664, 2.672], "mean_distance_from_an_empty_site_of_Si_to_its_neighbours_less_any_that_has_left_its_site_Å": [2.659, 2.668, 2.678]}, "barrier_eV": [0.802, 0.774, 0.748]}}, "run_times": ["PBEsol relaxation and search for lower states of the perfect supercell, in the DFT code (96 atoms): 91 s on 32 vCPUs (AMD EPYC).", "PBEsol relaxation and search for lower states, in the DFT code (95 atoms): 242 s on 32 vCPUs (AMD EPYC).", "PBEsol relaxations and searches for lower states under strain of the perfect supercell, in the DFT code, 3 runs (96 atoms): 197 to 378 s each on 32 vCPUs (AMD EPYC).", "PBEsol relaxations and searches for lower states under strain, in the DFT code, 3 runs (95 atoms): 467 to 936 s each on 32 vCPUs (AMD EPYC).", "PBEsol saddle search, in the DFT code (95 atoms): 91 s on 32 vCPUs (AMD EPYC).", "PBEsol saddle search and search for lower states, in the DFT code (95 atoms): 186 s on 32 vCPUs (AMD EPYC).", "PBEsol saddle searches and searches for lower states under strain, in the DFT code, 3 runs (95 atoms): 452 to 972 s each on 32 vCPUs (AMD EPYC).", "r²SCAN relaxation and search for lower states of the perfect supercell, in the DFT code (96 atoms): 160 s on 32 vCPUs (AMD EPYC).", "r²SCAN relaxation and search for lower states, in the DFT code (95 atoms): 385 s on 32 vCPUs (AMD EPYC).", "r²SCAN saddle search and search for lower states, in the DFT code (95 atoms): 463 s on 32 vCPUs (AMD EPYC).", "RPBE relaxation and search for lower states of the perfect supercell, in the DFT code (96 atoms): 89 s on 32 vCPUs (AMD EPYC).", "RPBE relaxation and search for lower states, in the DFT code (95 atoms): 192 s on 32 vCPUs (AMD EPYC).", "RPBE saddle search and search for lower states, in the DFT code (95 atoms): 261 s on 32 vCPUs (AMD EPYC)."]}